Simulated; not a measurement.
{"formula": "BaAg2SiTeSe3", "space_group": "Cm", "property": "electric field gradients and quadrupole couplings", "method": {"name": "r²SCAN+rVV10", "program": "dft", "known_error": "In our tests on 74 crystals, 83 quadrupole couplings of various elements lay typically 10% from the measured ones, and within 25% four times in five, though small ones can be far off."}, "notes": ["The gradients are for atoms at rest. Vzz is the tensor's principal value of largest size. A coupling is the size of eQVzz/h, for the isotope's tabulated quadrupole moment Q (Stone, IAEA, INDC(NDS)-0833, 2021). A site's number counts its element's sites in the structure's order.", "Spin–orbit coupling is left out, which can move the gradients at and beside Te. In our tests it moved some heavy elements' by next to nothing, and Bi's in Bi₂Se₃ by over half.", "The remaining notes are on the crystal's structure and ground state.", "r²SCAN+rVV10 puts Cu's and Ag's filled d levels too high, so such a compound's gap is typically 0.6 to 1.1 eV too narrow, and can close."], "structure": {"cell": {"a": 8.389, "b": 9.984, "c": 6.594, "beta": 128.26}, "sites": [["Ag", "4b", 0, 0.2438, 0], ["Ba", "2a", 0.4868, 0, 0.4594], ["Si", "2a", 0.022, 0, 0.5097], ["Te", "2a", 0.6654, 0, 0.0955], ["Se", "2a", 0.0291, 0, 0.8608], ["Se", "4b", 0.1684, 0.1894, 0.503]], "relaxed_in": "r²SCAN+rVV10", "starting_structure": "a calculated one from the Open Quantum Materials Database"}, "values": {"sites": {"Ag": {"Vzz_1e21_V_per_m2": 10.1, "asymmetry": 0.2}, "Ba": {"Vzz_1e21_V_per_m2": -2.33, "asymmetry": 0.27, "Vzz_axis": "towards a neighbouring Te", "isotope": "137Ba", "quadrupole_coupling_size_MHz": 13.3, "highest_NQR_line_MHz": 6.74}, "Si": {"Vzz_1e21_V_per_m2": 0.85, "asymmetry": 0.74}, "Te": {"Vzz_1e21_V_per_m2": 36.6, "asymmetry": 0.74}, "Se1": {"Vzz_1e21_V_per_m2": 24.0, "asymmetry": 0.67}, "Se2": {"Vzz_1e21_V_per_m2": 23.4, "asymmetry": 0.71}}}, "ground_state": {"method": "r²SCAN+rVV10", "program": "dft", "energy_above_hull_meV_per_atom": 46, "magnetic_order": "none"}, "run_times": {"this_property": ["r²SCAN+rVV10 single point with electric field gradients (8 atoms, 192 k-points): 33 s on 4 vCPUs (AMD EPYC)."]}}